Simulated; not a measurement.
{"title": "The binding of N–P pairs in Ru", "host": {"structure": "hexagonal close-packed", "space_group": "P6_3/mmc (194)", "sites_in_the_supercell": 96, "its_shortest_side_Å": 10.8}, "method": "Plane-wave PAW DFT in VASP 6.6.1, at 0 K and with no zero-point energy, in one periodic supercell of the ideal crystal. The learned potential PET-MAD proposed starts, and r²SCAN relaxed them. PBEsol and RPBE are single points on those structures, scaled to each one's own volume, and might themselves prefer others. All three share r²SCAN's corrections for a denser k-mesh and for elastic images. Relaxations were at a fixed lattice, at 420 eV on a 3×3×2 shifted mesh. The pairs' began shaken, and any symmetry that they nearly ended with was then made exact. The guests' values are from final single points at 500 eV, on a 4×4×4 shifted mesh, with Gaussian smearing of 0.2 eV extrapolated to none. The denser mesh is 6×6×6 shifted, with r²SCAN's density held, so VASP warns of its stress and forces, which aren't used. The ratios of the host's axes are r²SCAN's in our DFT code, another code. The potential relaxed 35 placings of the pair, and r²SCAN 5 of those: the nearest few, and the potential's lowest. So a lower form, or a bound one further apart, can have been missed. Of the forms that the potential's lowest led to, 1 lay over 0.12 eV above r²SCAN's lowest at the relaxations' settings, and went no further. Sites are compared without the correction for images, with a replaced atom going to the bulk. No run with a guest had spin.", "definitions": "A binding energy is the total energy of the two lone guests' cells, less that of the pair's cell and the perfect one, so it's positive where they attract. It's corrected for each cell's elastic energy with its periodic images, by point dipoles in an anisotropic continuum, from r²SCAN's stresses and stiffness in all three methods. Each guest is on the site that r²SCAN found lowest for it alone, of those listed as tried, and may shift in a pair. Only the lowest place of each sort is given, and another, such as a second kind of void, can lie within 0.03 eV. The host lacks only the atoms that the guests replace. No further vacancy, antisite or third guest takes part, and nothing precipitates, though any of those may lie far lower. Spins are collinear, with no spin–orbit coupling. A relaxation volume is that by which the free crystal would swell, and a moment is that in the atom's own sphere. A guest's neighbours are the host's atoms up to 0.35 Å beyond its nearest. A lone guest's offset of under 0.1 Å from its site may only be left from a shaken start.", "lab_check": "Pairs of a substitutional and an interstitial guest missed our mark against measurements. For O with Ti, V and Ta in Nb, r²SCAN binds too weakly by 0.19, 0.14 and 0.24 eV (27, 25 and 80%), so its mean error is 37% of their mean binding, where the mark was 30%. The signs and the order are right. Those measurements (Lauf and Altstetter, Acta Metall. 27, 1979) rest on a model of trapping in alloys of a few per cent. No other host, and no interstitial but O, was checked.", "known_errors": "The cell's size is probably the largest error. Going from 108 to 256 atoms moved r²SCAN's binding energy of the closest pair by 0.004 eV (2%) for Al–Al in Cu and 0.005 (10%) for Cu–Cu in Al, but by 0.08 (48%) for Ti–O in Al, whose greatest fell by 0.06 (60%). So one of under about 0.1 eV may be the cell's, even where the methods agree. Relaxing at the coarser settings can leave 0.02 eV, which is 20% of a weak binding of 0.1 eV. In five cases, denser meshes moved r²SCAN's by up to 0.024 eV (at most 14% of a case's largest), and the other two methods', with the shared correction, by up to 0.04 (at most 42%). In two, a higher cutoff with harder datasets moved them by up to 0.008 eV (5%). Those tests moved a lone guest's relaxation volume by up to 1.3 Å³ (20%). A harder search with the same potential, from another seed, found no lower pair in 6 of 6 cases. All these tests were in Al or Cu, but for one of the self-consistent mesh in Mo. Halving the smearing moves a binding energy by 0.005 eV on average (5% of a weak one), and by up to 0.025. No second code has repeated these values.", "host's_volume_per_atom_Å³": {"r²SCAN": 13.56, "PBEsol": 13.33, "RPBE": 13.97}, "lone_guests_in_r²SCAN": {"N": {"site": "between the sites", "other_sites_tried_eV_above_it": {"off-centre in a vacancy of Ru": 1.57}, "neighbours_Å": "6 Ru at 2.01", "Bader_charge": -1.09, "relaxation_volume_Å³": 8.1, "principal_elastic_dipoles_eV": [17.0, 17.0, 17.0]}, "P": {"site": "in place of Ru", "other_sites_tried_eV_above_it": {"between the sites": 3.02}, "neighbours_Å": "6 Ru at 2.63, 6 Ru at 2.73", "off_its_site_Å": 0.0, "Bader_charge": -0.35, "relaxation_volume_Å³": -1.3, "principal_elastic_dipoles_eV": [-2.8, -2.8, -2.5]}}, "pairs": [{"distance_Å": 1.67, "binding_energy_eV": {"r²SCAN": 1.155, "PBEsol": 1.026, "RPBE": 1.082}, "of_which_the_corrections_eV": {"for_images": -0.01, "to_the_densest_mesh": -0.044}, "r²SCAN": {"shared_neighbours": 0, "change_in_relaxation_volume_Å³": 0.0, "host's_largest_move_Å": 0.1, "N": {"neighbours_Å": "1 Ru at 1.95, 2 Ru at 1.96", "Bader_charge": -1.39}, "P": {"neighbours_Å": "2 Ru at 2.27, 1 Ru at 2.29", "off_its_site_Å": 0.55, "Bader_charge": 0.66}}}, {"distance_Å": 2.48, "binding_energy_eV": {"r²SCAN": 0.309, "PBEsol": 0.25, "RPBE": 0.327}, "of_which_the_corrections_eV": {"for_images": -0.005, "to_the_densest_mesh": -0.031}, "r²SCAN": {"shared_neighbours": 0, "change_in_relaxation_volume_Å³": 1.1, "host's_largest_move_Å": 0.15, "N": {"neighbours_Å": "1 Ru at 1.97, 2 Ru at 1.99, 2 Ru at 2.00", "Bader_charge": -1.05}, "P": {"neighbours_Å": "1 Ru at 2.26, 2 Ru at 2.40, 2 Ru at 2.52", "off_its_site_Å": 0.56, "Bader_charge": -0.14}}}, {"distance_Å": 3.5, "binding_energy_eV": {"r²SCAN": 0.13, "PBEsol": 0.113, "RPBE": 0.118}, "of_which_the_corrections_eV": {"for_images": -0.008, "to_the_densest_mesh": -0.03}, "r²SCAN": {"shared_neighbours": 1, "change_in_relaxation_volume_Å³": 0.1, "host's_largest_move_Å": 0.18, "N": {"neighbours_Å": "1 Ru at 1.98, 2 Ru at 2.00, 2 Ru at 2.02, 1 Ru at 2.03", "Bader_charge": -1.09}, "P": {"neighbours_Å": "2 Ru at 2.52, 2 Ru at 2.57, 1 Ru at 2.67, 1 Ru at 2.68, 2 Ru at 2.69, 2 Ru at 2.75", "off_its_site_Å": 0.2, "Bader_charge": -0.33}}}, {"distance_Å": 4.45, "binding_energy_eV": {"r²SCAN": 0.149, "PBEsol": 0.118, "RPBE": 0.135}, "of_which_the_corrections_eV": {"for_images": -0.009, "to_the_densest_mesh": -0.032}, "r²SCAN": {"shared_neighbours": 1, "change_in_relaxation_volume_Å³": -0.1, "host's_largest_move_Å": 0.3, "N": {"neighbours_Å": "1 Ru at 1.95, 2 Ru at 1.99, 2 Ru at 2.02, 1 Ru at 2.20", "Bader_charge": -1.08}, "P": {"neighbours_Å": "2 Ru at 2.50, 2 Ru at 2.53, 1 Ru at 2.55, 1 Ru at 2.68, 2 Ru at 2.70, 2 Ru at 2.75", "off_its_site_Å": 0.24, "Bader_charge": -0.33}}}], "greatest_binding_energy_of_these_eV": {"r²SCAN": 1.155, "PBEsol": 1.026, "RPBE": 1.082}, "the_methods'_agreement": {"the_closest_form": "attracts in r²SCAN, PBEsol and RPBE", "each_method's_lowest_form": "attracts in r²SCAN, PBEsol and RPBE", "methods_that_prefer_another_form_than_r²SCAN's_by_over_0.02_eV": "none"}, "pairing_constant": {"about": "The number of pairs over the product of the lone guests' numbers, all three counted per host atom, in a dilute solution at equilibrium. It's summed over the listed forms that bind, each by its number of orientations, and has no vibrational or magnetic entropy, so it's good only to an order of magnitude at best. It's less sure where a lone guest rattles on its site, as F does in Cu, whose 24 orientations could as well count as one. The guests may not move fast enough to reach it.", "log10_at_100_°C": {"r²SCAN": 15.9, "PBEsol": 14.2, "RPBE": 14.9}, "log10_at_400_°C": {"r²SCAN": 8.9, "PBEsol": 8.0, "RPBE": 8.4}}, "atoms_near_r²SCAN's_lowest_pair_Å": "N 0.00 0.00 0.00; P 0.05 -0.03 1.66; Ru -1.42 0.82 -1.05; Ru 1.43 0.82 -1.05; Ru 0.01 -1.65 -1.05; Ru 1.41 0.81 3.28; Ru 0.01 -1.63 3.28; Ru -1.38 0.80 3.26; Ru 2.77 -0.02 1.12; Ru 1.40 -2.39 1.12; Ru 1.38 2.40 1.12; Ru -1.39 -2.39 1.12; Ru -2.76 -0.02 1.11; Ru -1.36 2.40 1.11; Ru 0.01 0.00 -3.19; Ru 0.01 3.14 -1.02; Ru -2.72 -1.58 -1.02; Ru 2.73 -1.57 -1.02", "doubts": ["Some of these results are doubtful; see the notes after them."], "notes_on_the_results": {"doubts": ["r²SCAN's binding energy is still +0.15 eV in the farthest form, so further shells, and the guests' periodic images, may matter too."]}, "run_times": ["a reference's energy against its size, by r²SCAN in VASP (2 atoms): 155 s on 32 vCPUs (AMD EPYC).", "a reference's energy against its size, by PBEsol in VASP (2 atoms): 89 s on 32 vCPUs (AMD EPYC).", "a reference's energy against its size, by RPBE in VASP (2 atoms): 108 s on 32 vCPUs (AMD EPYC).", "a relaxation by r²SCAN at the quick settings, in VASP, 14 runs (96 to 97 atoms): 1,445 to 9,368 s each on 32 vCPUs (AMD EPYC, Intel Xeon).", "the strained host, for its stiffness, by r²SCAN in VASP, 6 runs (2 atoms): 556 to 1,048 s each on 32 vCPUs (AMD EPYC).", "tests of the perfect cell for a distortion and a moment, by r²SCAN in VASP (96 atoms): 9,716 s on 32 vCPUs (AMD EPYC).", "a single point by r²SCAN at the final settings, and on a denser mesh with its density held, in VASP, 10 runs (96 to 97 atoms): 3,997 to 17,693 s each on 32 vCPUs (AMD EPYC, Intel Xeon).", "a search with the learned potential PET-MAD, 8 runs: 22 to 213 s each on 8 vCPUs (AMD EPYC, Intel Xeon).", "a single point by PBEsol at the final settings, in VASP, 7 runs (96 to 97 atoms): 695 to 3,447 s each on 32 vCPUs (AMD EPYC, Intel Xeon).", "a single point by RPBE at the final settings, in VASP, 7 runs (96 to 97 atoms): 623 to 3,906 s each on 32 vCPUs (AMD EPYC, Intel Xeon)."]}